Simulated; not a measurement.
{"formula": "CdSiAsP", "space_group": "I2_12_12_1", "property": "point defect", "of": {"defect": "In on Cd's site"}, "method": {"name": "HSE06 supercell at one k-point, with the atoms held where r²SCAN left them after a search in PBEsol, and corrected for its size", "program": "VASP 6.6.1, with our DFT code for the band gap and the permittivities, and pydefect 0.10.1 for the correction", "known_error": "Twenty donors' levels were 0.13 eV from measured ones on average, but the eight deeper than 0.1 eV were 0.3 off and the worst 1.2."}, "notes": ["Charges from +1 to −1 were calculated, in a supercell of 48 atoms whose images lie 10.7 Å apart. There, at one mean-value k-point, away from Γ, VASP relaxed nine defect structures with PBEsol, and then, with r²SCAN, the best at each charge that the defect held. A relaxation stops, often at its first step in the second functional, once it is predicted to gain under 4 meV more in the first or 8 meV in the second, and that gain is counted. One that runs out of steps may have up to 50 meV left. The size correction (after Kumagai and Oba) uses a static permittivity of 12.6 to 13.2 by axis.", "Only the nearest neighbours are listed, so longer bonds may be left out.", "A shallow level's depth isn't the hybrid's own, since the model takes its mass and permittivity from the study in r²SCAN.", "The remaining notes are on the crystal's structure and ground state.", "The gap in r²SCAN is typically 20 to 30% too narrow, by our tests."], "values": {"host_band_gap_eV": 1.85, "stable_charges": [1, 0], "transition_levels": [{"charges": "+1/0", "above_valence_band_eV": 1.82, "below_conduction_band_eV": 0.03, "kind": "shallow donor"}]}, "structure": {"cell": {"a": 5.766, "b": 5.846, "c": 10.705}, "sites": [["Cd", "4c", 0, 0.25, 0.1173], ["Si", "4c", 0, 0.25, 0.6208], ["As", "4a", 0.2884, 0, 0.25], ["P", "4b", 0.25, 0.5485, 0]], "relaxed_in": "r²SCAN", "starting_structure": "a calculated one, made by putting other elements into a structure from the Materials Project or the Crystallography Open Database and relaxing it with the learned potential PET-OMat"}, "ground_state": {"method": "r²SCAN", "program": "our DFT code", "energy_above_hull_meV_per_atom": 6, "magnetic_order": "none"}, "notes_on_the_results": {"notes": ["VASP then ran HSE06 on three of the defect's structures and on the perfect cell, with the atoms held. Those are the states that were stable in r²SCAN or might become so, and the hybrid hasn't tested any other charge. The valence-band top is the perfect cell's highest level, moved by r²SCAN's step from its k-point to the true top, and the gap of 1.8 eV is HSE06's by our DFT code.", "As the Fermi level rises through the gap, the defect's charge goes from +1 to 0. (+1/0) is shallow: no deeper state of its electron was found, and a hydrogen-like model with a calculated band mass of 0.32 free-electron masses binds it by roughly 0.026 eV. No negative state was found to be stable in the gap (though the crossing (+1/−1) lies only 0.20 eV inside the conduction band).", "Counting from the valence-band top, the study from r²SCAN's energies, in the same gap, has (+1/0) shallow, about 0.026 eV from the conduction-band bottom by a hydrogen-like model.", "At a charge of +1, it has 2 P at 2.59 Å and 2 As at 2.62 Å, where Cd had 2 P at 2.59 Å and 2 As at 2.63 Å."]}, "run_times": {"this_property": ["Our DFT code, r²SCAN single point (8 atoms, 72 k-points): 8 s on 4 vCPUs (AMD EPYC).", "Our DFT code, HSE06 single point with band energies (8 atoms, 75 k-points, bands at 5 k-points): 75 s on 16 vCPUs (AMD EPYC).", "Our DFT code, r²SCAN single point with band energies (8 atoms, 5×5×5 k-mesh, bands at 4 k-points): 13 s on 4 vCPUs (AMD EPYC).", "Our DFT code, r²SCAN DFPT Γ-point phonons, permittivity and Born charges with their ground state (8 atoms, 128 k-points, further k-points of its own for the field's response): 43 s on 16 vCPUs (AMD EPYC).", "pydefect, finite-size charge corrections, 10 runs: 1 to 3 s each on 4 vCPUs, summing to 18 s.", "Its runs, timed or not, include those on the perfect crystal, and the semilocal search for the defect's structures."]}}